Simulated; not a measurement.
{"formula": "MnNp2I8", "space_group": "C2/m", "property": "magnetic ground state among collinear orders", "method": {"name": "r²SCAN+U+rVV10 (U = 1.7 eV on Mn)", "program": "dft", "known_error": "On oxides and halides with a U in our tests, it told rightly whether a magnet has a net moment or is an antiferromagnet in 158 of 184, missed measured ordered moments by 0.3 μB on average, and gave an order to 10 of 11 that really have none."}, "notes": ["The moments are spins alone, and a site's is that within a sphere whose radius is about 0.4 of its atom's shortest bond.", "A label such as I1 counts that element's sites, in the structure's order.", "A partly filled 5f shell has several states in r²SCAN, and a calculation can end in one that is up to 0.1 eV per atom above the lowest, with another gap and another ranking of the magnetic orders.", "The moments on neptunium are the spins alone, without the orbital moment, which opposes the spin and is usually as large or larger. The real moments on neptunium, and their order, may be quite different, or they may vanish.", "r²SCAN puts the filled 5f levels of neptunium too high and the empty ones too low, so the real gap may be much wider than r²SCAN's, as it was by 1.5 to 2 eV in our tests of three dioxides.", "The ground state leaves out spin–orbit coupling, which may narrow its gap."], "caution": "Some of these results are doubtful; see the notes after them.", "values": {"magnetic_order": "ferromagnetic", "kind_of_order_is_decided_in_this_method": false, "net_moment_μB_per_formula_unit": 13.0, "magnetisation_T": 0.36, "site_moments_μB": {"Mn": 4.62, "Np": 3.85, "I1": -0.03, "I3": -0.03}, "list_of_orders": [{"order": "Mn opposed to Np (spins opposed in none of the Mn–Mn pairs at 4.26 Å, all of the Mn–Np pairs at 4.78 Å, none of the Np–Np pairs at 5.55 Å and all of the Mn–Np pairs at 7.41 Å)", "energy_meV_per_magnetic_atom": -5.6}, {"order": "spins opposed in none of the Mn–Mn pairs at 4.26 Å, half of the Mn–Np pairs at 4.78 Å, all of the Np–Np pairs at 5.55 Å and half of the Mn–Np pairs at 7.41 Å", "energy_meV_per_magnetic_atom": -5.5}, {"order": "spins opposed in none of the Mn–Mn pairs at 4.26 Å, all of the Mn–Np pairs at 4.78 Å, none of the Np–Np pairs at 5.55 Å and none of the Mn–Np pairs at 7.41 Å", "energy_meV_per_magnetic_atom": -4.9}, {"order": "parallel spins", "energy_meV_per_magnetic_atom": 0}, {"order": "spins opposed in all of the Mn–Mn pairs at 4.26 Å, half of the Mn–Np pairs at 4.78 Å, half of the Np–Np pairs at 5.55 Å and half of the Mn–Np pairs at 7.41 Å", "energy_meV_per_magnetic_atom": 4.9}]}, "structure": {"cell": {"a": 23.331, "b": 4.268, "c": 8.449, "beta": 96.38}, "sites": [["Mn", "2a", 0, 0, 0], ["Np", "4i", 0.3447, 0, 0.6769], ["I", "4i", 0.1063, 0, 0.5395], ["I", "4i", 0.1268, 0, 0.0309], ["I", "4i", 0.2595, 0, 0.3122], ["I", "4i", 0.4918, 0, 0.7663]], "relaxed_in": "r²SCAN+U+rVV10 (U = 1.7 eV on Mn)", "starting_structure": "a calculated one from the Alexandria database"}, "ground_state": {"method": "r²SCAN+U+rVV10", "program": "dft", "energy_above_hull_meV_per_atom": 0}, "notes_on_the_results": {"notes": ["By their coarse meshes of k-points, the list's energies can be several meV off.", "The crystal's relaxation moved far from the starting structure.", "The magnetic order is undecided, since the runs disagree on how the lowest states rank. One of them has a net moment of 3.0 μB per formula unit, and the values are for another.", "This is the lowest state found from 14 collinear starts. The list's distances and energies, per Mn or Np atom, are from rougher runs with fewer k-points, on the structure relaxed from parallel spins. The differences below zero are too small for those runs to tell, and the lowest had no final run. The list leaves out further states, from +0.3 up.", "Its bands and formation energy have no values with spin–orbit coupling, since the further runs for that didn't find the crystal's gap again, even without the coupling.", "The sizes of their spin moments in μB with the coupling, and in brackets without it, are: Mn 4.62 (4.62), Np 3.73 (3.85), net 12.77 (13.00) per formula unit."]}}